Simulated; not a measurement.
{"formula": "Ti2Nb3Al4", "space_group": "C2/m", "property": "optical response and colour of a metal", "method": {"name": "r²SCAN", "program": "our DFT code", "known_error": "In our tests on 21 metals, its reflectance near 633 nm missed the measured one by 4 percentage points in the median, but by 19 to 28 in copper, TiN and AuAl₂, and in an earlier test by 38 in VN."}, "notes": ["The spectrum is that of independent particles, without local fields or spin–orbit coupling. The free electrons' damping isn't calculated, but taken as 0.1 eV. The transitions between bands are smeared by 0.1 eV, and their lifetimes, which would smooth peaks and dips, are left out.", "A reflectance is a flat surface's at normal incidence, and the colour is that of its mirror reflection in daylight. They and ε are means over polarisations. The film is free-standing and has that mean ε, and the sunlight is AM1.5G. The sphere is far smaller than the wavelength, and a value for a range is a mean over photon energy.", "The lowest plasmon is taken as the first energy at which ε₁ rises through zero with an ε₂ under 2, or under 5 if that zero is sharp. The strongest peak of energy loss can lie far higher. Over 8 eV ε₁ often grazes zero, so the plasmon can be many eV wide, and another zero could have counted. Its energy hasn't been tested against measurement."], "structure": {"cell": {"a": 9.288, "b": 3.808, "c": 8.955, "beta": 109.33}, "sites": [["Ti", "4i", 0.3367, 0, 0.7878], ["Nb", "2a", 0, 0, 0], ["Nb", "4i", 0.329, 0, 0.4337], ["Al", "4i", 0.0022, 0, 0.3337], ["Al", "4i", 0.3334, 0, 0.1097]], "relaxed_in": "r²SCAN", "starting_structure": "a calculated one from the Alexandria database"}, "values": {"unscreened_plasma_energy_of_free_electrons_eV": 2.99, "least_unscreened_plasma_energy_over_polarisations_eV": 2.55, "polarisation_of_plasmon_and_onset": "in the direction in which the crystal conducts best", "lowest_plasmon_eV": 17.98, "interband_onset_eV": null, "reflectance_percent": {"450 nm": 52, "550 nm": 53, "633 nm": 56, "650 nm": 56}, "permittivity_at_633_nm": {"ε1": 0.05, "ε2": 23}, "interband_ε2": {"0.5 eV": 69, "0.75 eV": 51, "1 eV": 48, "1.25 eV": 38, "1.5 eV": 30, "2 eV": 22, "3 eV": 19, "5 eV": 8.5}, "colour_CIELAB": {"L*": 78, "a*": 2, "b*": 1, "C*": 2}, "sunlight_absorbed_by_an_opaque_piece_percent": 41, "daylight_through_a_10_nm_film_percent": 22, "width_of_hyperbolic_range_eV": 0.0, "absorption_of_a_small_sphere_in_water_um2_per_um3": {"400 to 700 nm": 13, "700 to 1350 nm": 4.3}, "mean_interband_ε2_from_800_to_2500_nm": 46}, "ground_state": {"method": "r²SCAN", "program": "our DFT code", "energy_above_hull_meV_per_atom": 39, "magnetic_order": "none"}, "repeats": [{"of": "a metal's optical spectrum", "report": ["Where the record gives no value, any figure that this repeat has for it isn't a value either.", "Optical spectrum by independent particles, in VASP with r²SCAN, on the structure that r²SCAN relaxed in our DFT code, without local fields or spin–orbit coupling. It takes from our DFT code what the highest bands add to ε₁. The free electrons' damping isn't calculated, but taken as 0.1 eV. VASP smears the transitions by 0.25 eV, against 0.1 in our DFT code, so more of the lowest ones' absorption can show at 0.5 eV. VASP's usual k-meshes left some of the spectrum's values unsettled, so they are all from a denser run.", "The free electrons' plasma energy is 3.02 eV (3.4 at 33° from c, 3.0 along b and 2.6 at 13° from a). The plasmon is given for light polarised in the direction in which the crystal conducts best. With the other transitions, the lowest plasmon lies at 17.88 eV, where that polarisation's ε₁ rises through zero and ε₂, with the free electrons' part, is 0.36.", "The transitions between bands give a mean ε₂ of 74 at 0.5 eV, 46 at 1 eV, 22 at 2 eV, 18 at 3 eV and 8.7 at 5 eV. For light polarised in the direction in which the crystal conducts best, their ε₂ is already over 1 at 0.3 eV, the lowest energy that is looked at, so no onset is given. A clear window, in which it stays under 1 just above the plasmon, is looked for only where the plasmon lies under 5 eV.", "At 633 nm (1.96 eV) the mean ε is 0.00 + 23i, which carries no surface plasmon at this wavelength, so that the quality −ε₁/ε₂ counts as 0, and a flat surface reflects 56%, as a mean over polarisations. By axis, ε is −3.0 + 24i at 32° from c, −0.90 + 21i at 13° from a and 4.0 + 23i along b. With the polarisation, the reflectance runs from 54 to 59%, a contrast of 5 points.", "It reflects 52% at 450 nm, 53% at 550 nm and 56% at 650 nm. In daylight that is a lightness L* of 78, with a* = 2 (red is positive and green negative) and b* = 2 (yellow is positive and blue negative), for a chroma of 2.", "An opaque piece absorbs 41% of sunlight (AM1.5G), and a free film 10 nm thick, with its ε averaged over directions, would pass 22% of daylight.", "A sphere of it in water, far smaller than the wavelength, has a cross-section for absorption, in μm² for each μm³, of 13 from 400 to 700 nm and 4.3 from 700 to 1350 nm, as means over photon energy. It has no strong, clear peak between 0.5 and 5 eV, but rises to 59 by 5 eV. The sphere's plasmon needs ε₁ near −3.5 and a small ε₂.", "From 800 to 2500 nm the transitions between bands give a mean ε₂ of 47. Within that range their ε₂ is 74 at 0.5 eV, 55 at 0.75 eV, 46 at 1 eV, 38 at 1.25 eV and 30 at 1.5 eV.", "From 0.3 eV, the lowest energy that is looked at, to 3.10 eV, ε₁ is negative for one polarisation and positive for another. But to count as hyperbolic it has to be larger in size than ε₂ in both, and no such range is 0.05 eV wide. Within that stretch it comes nearest at 0.39 eV, where ε is −18 + 112i perpendicular to the ab plane and 16 + 102i along a.", "These values are from the mean of the spectra on several k-meshes, whose plasma energies are 3.0, 3.0 and 3.0 eV. The scatter of the plasma energy between VASP's k-meshes moves the following too much for them to count, so they are set aside: plasmonic quality −ε₁/ε₂ at 633 nm, 0.00."]}], "notes_on_the_results": {"notes": ["The free electrons' plasma energy is 2.99 eV (3.4 at 33° from c, 2.9 along b and 2.6 at 14° from a). The plasmon is given for light polarised in the direction in which the crystal conducts best. That polarisation's ε₁ first rises through zero at 1.22 eV, but with an ε₂ of 38 that is too damped to count as a plasmon. The lowest zero that is sharp, or has little loss, is the plasmon at 17.98 eV.", "For light polarised in the direction in which the crystal conducts best, the ε₂ of the transitions between bands is already over 1 at 0.3 eV, the lowest energy that is looked at, so no onset is given. A clear window, in which it stays under 1 just above the plasmon, is looked for only where the plasmon lies under 5 eV.", "At 633 nm, by axis, ε is −4.0 + 23i at 33° from c, −0.97 + 21i at 14° from a and 5.2 + 23i along b. Depending on the polarisation, the reflectance runs from 53 to 59%, a contrast of 6 points.", "The absorption of a small sphere of it in water has no strong, clear peak between 0.5 and 5 eV, but rises to 60 μm² per μm³ by 5 eV. The sphere's plasmon needs ε₁ near −3.5 and a small ε₂.", "From 1.46 eV to 3.11 eV, ε₁ is negative for one polarisation and positive for another, and that is the widest of several such stretches. But to count as hyperbolic it has to be larger in size than ε₂ in both, and no such range is 0.05 eV wide. Within that stretch it comes nearest at 1.96 eV, where ε is −4.0 + 23i at 33° from c and 5.2 + 23i along b."]}, "run_times": {"this_property": ["Our DFT code, r²SCAN single point with independent-particle optics (9 atoms, 384 k-points, 192-point k-mesh for the optics, 109 bands, k·p interpolation between the k-points): 97 s on 4 vCPUs (AMD EPYC)."]}}